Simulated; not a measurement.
{"formula": "GeSi", "space_group": "F-43m", "property": "point defect", "of": {"defect": "Ir on Ge's site"}, "method": {"name": "r²SCAN supercell at one k-point, searched from several starting structures in PBEsol, corrected for its size, and set against HSE06's band edges, with the energies from a larger supercell of 256 atoms", "program": "VASP 6.6.1, with our DFT code for the band edges and the permittivity, and pydefect 0.10.1 for the correction", "known_error": "Twenty-nine levels of Ti to Cu, nearly all in tetrahedral semiconductors, were 0.2 eV from measured ones on average, but both in gaps of over 3.5 eV were 0.8 too high; formation energies were 0.5 eV off for Schottky and Frenkel pairs, nearly all in halides, and a like calculation of neutral oxygen vacancies was 0.8 eV off; those tests had no larger supercell and no 4d or 5d guest. None of our checks against measurement used the larger supercell that is used here, or its k-point."}, "notes": ["Where Ir has a partly filled d or f shell, its levels are less sure, since r²SCAN misplaces such a shell.", "Spin–orbit coupling is left out, though it is strong in the 5d shell of Ir, so any level or spin that involves that shell is less sure."], "caution": "Some of these results are doubtful; see the notes after them.", "structure": {"cell": {"a": 5.545}, "sites": [["Ge", "4a", 0, 0, 0], ["Si", "4c", 0.25, 0.25, 0.25]], "relaxed_in": "r²SCAN", "starting_structure": "a calculated one from the Materials Project"}, "values": {"host_band_gap_eV": 1.1, "stable_charges": null, "transition_levels": [{"charges": "+1/0", "above_valence_band_eV": null, "below_conduction_band_eV": null}, {"charges": "0/-1", "above_valence_band_eV": 0.75, "below_conduction_band_eV": 0.34}], "formation_energy_with_fermi_level_at_valence_band_top_eV": {"+1": null, "0": 2.02, "-1": 2.77, "-2": 4.06, "-3": 5.63}, "formation_energy_with_fermi_level_in_mid_gap_eV": 2.02, "growth_for_these_energies": {"favours_the_defect": "most", "chemical_potentials_from_elements_at_0_K_eV": {"Ir": -1.78, "Ge": 0.0}, "in_equilibrium_with": ["the phases into which the crystal would decompose, in its place", "elemental Ge", "elemental Si", "solid Ir₃Si₅ from the Materials Project"]}, "unpaired_electrons": {"+1": 0, "0": 1, "-1": 0}}, "ground_state": {"method": "r²SCAN", "program": "our DFT code", "energy_above_hull_meV_per_atom": 13, "magnetic_order": "none"}, "notes_on_the_results": {"notes": ["Charges from +1 to −3 were calculated, in a supercell of 54 atoms whose images lie 11.8 Å apart. There, at one mean-value k-point, away from Γ, VASP relaxed 17 defect structures with PBEsol, and then, with r²SCAN, the best at each charge that the defect held. A relaxation stops, often at its first step in the second functional, once it is predicted to gain under 4 meV more in the first or 8 meV in the second, and that gain is counted. One that runs out of steps may have up to 50 meV left. The size correction (after Kumagai and Oba) uses a static permittivity of 13.0.", "Aligned by the mean electrostatic potential, HSE06's valence-band top lies 0.20 eV below r²SCAN's, and its conduction-band bottom 0.13 eV above r²SCAN's, whose gap is 0.78 eV with the supercell's settings. Unless it is said below, a deep level stays put while those edges move, so its depth changes by that edge's shift.", "With r²SCAN, VASP also relaxed the states that come within 1 eV of being stable in a larger supercell, of 256 atoms whose images lie 19.2 Å apart, and corrected them likewise. That changed their energies by −0.22 eV at +1, +0.20 eV at 0, +0.52 eV at −1, +0.48 eV at −2 and +0.37 eV at −3. That cell is body-centred cubic, and its one k-point, the zone's corner P, at (¼, ¼, ¼), keeps the whole symmetry of a tetrahedral site. The first cell's k-point doesn't, and so it splits degenerate levels, and can lower a defect's energy and distort it falsely. So a distortion that is described here may be partly or wholly false. The results include those changes, while the structures and the energy of any state that wasn't run there are the first cell's. Counting from the valence-band top, the first cell alone gave (+1/0) at 0.09 eV; (0/−1) at 0.44 eV. Not all of that is settled. A still larger cell might move (+1/0), (0/−1) and the formation energy by up to as much again, either way.", "At so high a charge as −3, the larger supercell isn't known to be more accurate than the first, so what rests on its change there is less sure.", "At a charge of −1, it has 4 Si at 2.29 Å, where Ge had 4 Si at 2.40 Å. At a charge of 0, with one unpaired electron and 40% of the atoms' spin on one Ir, it has 4 Si at 2.32 Å, where Ge had 4 Si at 2.40 Å. At a charge of +1, it has 4 Si at 2.34 Å, where Ge had 4 Si at 2.40 Å.", "These energies put the crystal 13 meV per atom above its competing phases of other formulas, which is within the functional's error, so it is taken as level with them, which narrows the chemical potentials' range or fixes them.", "No figures are given for its capture of an electron at a charge of +1, since the atoms' relaxation between the two charges was calculated only in the first supercell, whose k-point can distort them falsely.", "This method gives each carrier all of its band edge's move from r²SCAN to HSE06, or none of it, though a carrier may really take a part. Carriers that several atoms near the defect share, or that spread widely only in the larger supercell, are given none, which may leave the calculated state too low at a charge of +1 and 0. So the energy at a charge of +1 turns on that, and isn't settled. That leaves the list of stable charges and the level (+1/0) unsettled.", "These numbers aren't settled, and are only for information. The charges that came out stable are +1, 0 and −1. With the Fermi level at the valence-band top, the formation energy came out at 1.51 eV at a charge of +1. Counted from the valence-band top, the runs put the level (+1/0) at 0.51 eV.", "At a charge of −2 and −3, where it isn't stable, the last carriers may be the band's own, which only so small a cell holds near the defect. At a charge of −1 the larger supercell changed the energy by far more than is usual, which may come from the first cell's k-point or from a change of structure, so the energies and levels there are less sure. Only the nearest neighbours are listed, so longer bonds may be left out.", "Another form of this crystal is 5 meV per atom lower, so this one may be unstable to a distortion that this supercell can't hold.", "The remaining notes are on the crystal's structure and ground state.", "At its size, the gap in r²SCAN is typically 20 to 40% too narrow, by our tests, and can be under half the real one."]}, "run_times": {"this_property": ["Our DFT code, r²SCAN single point (2 atoms, 6×6×6 k-mesh): 2 s on 4 vCPUs (AMD EPYC 9R05).", "Our DFT code, HSE06 single point with band energies (2 atoms, 7×7×7 k-mesh, bands at 3 k-points): 6 s on 16 vCPUs (AMD EPYC).", "Our DFT code, r²SCAN single point with band energies (2 atoms, 432 k-points, bands at 4 k-points): 3 s on 4 vCPUs (Intel Xeon 6975P-C).", "Our DFT code, r²SCAN DFPT Γ-point phonons, permittivity and Born charges with their ground state (2 atoms, 7×7×7 k-mesh, 10×10×10 k-mesh for the density and further k-points of its own for the field's response): 12 s on 4 vCPUs (Intel Xeon 6975P-C).", "pydefect, finite-size charge corrections, 24 runs: 1 to 6 s each on 4 vCPUs (AMD EPYC), summing to 70 s.", "Its runs, timed or not, include those on the perfect crystal, and any on an element, but not those behind its hull of competing phases."]}}